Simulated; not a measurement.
{"formula": "Sr3YFeO6", "space_group": "R-3c", "property": "magnetic ground state among collinear orders", "method": {"name": "r²SCAN+U (U = 2.5 eV on Fe)", "program": "dft", "known_error": "On oxides and halides with a U in our tests, it told rightly whether a magnet has a net moment or is an antiferromagnet in 158 of 184, missed measured ordered moments by 0.3 μB on average, and gave an order to 10 of 11 that really have none. Its competing phases and elements may have used one too. Put on one zero, their energies agreed within 0.13 meV per atom in nine of ten, but about one magnetic run in fifty ended in another state."}, "notes": ["The moments are spins alone, and a site's is that within a sphere whose radius is about 0.4 of its atom's shortest bond.", "In our tests on oxides, the gap in r²SCAN with a U missed measured ones by 0.5 eV on average, and was about as often too wide as too narrow."], "caution": "Some of these results are doubtful; see the notes after them.", "structure": {"cell": {"a": 9.804, "c": 11.37}, "sites": [["Sr", "18e", 0.3664, 0, 0.25], ["Fe", "6b", 0, 0, 0], ["Y", "6a", 0, 0, 0.25], ["O", "36f", 0.021, 0.176, 0.3889]], "relaxed_in": "r²SCAN+U (U = 2.5 eV on Fe)", "starting_structure": "a guess, made by putting other elements into a known structure and scaling its cell"}, "values": {"magnetic_order": "antiferromagnetic", "kind_of_order_is_decided_in_this_method": true, "net_moment_μB_per_formula_unit": 0.0, "site_moments_μB": {"Fe": [3.97, -3.97], "O": [0.11, -0.11]}, "list_of_orders": [{"order": "the ground state's order (spins opposed in half of the Fe–Fe pairs at 5.69 Å, half at 5.97 Å and all at 6.81 Å)", "energy_meV_per_magnetic_atom": -2.6}, {"order": "spins opposed in all of the Fe–Fe pairs at 5.69 Å, 1/3 at 5.97 Å and 2/3 at 6.81 Å", "energy_meV_per_magnetic_atom": -2.1}, {"order": "spins opposed in none of the Fe–Fe pairs at 5.69 Å, 2/3 at 5.97 Å and 2/3 at 6.81 Å", "energy_meV_per_magnetic_atom": -2.0}, {"order": "spins opposed in all of the Fe–Fe pairs at 5.69 Å, all at 5.97 Å and none at 6.81 Å", "energy_meV_per_magnetic_atom": -1.8}, {"order": "parallel spins", "energy_meV_per_magnetic_atom": 0}]}, "ground_state": {"method": "r²SCAN+U", "program": "dft", "energy_above_hull_meV_per_atom": 27}, "notes_on_the_results": {"notes": ["By their coarse meshes of k-points, the list's energies can be several meV off.", "Spins are opposed in half of the Fe–Fe pairs at 5.69 Å and in half at 5.97 Å. The spins form (001) layers 1.9 Å apart, two up and two down.", "This is the lowest state found from seven collinear starts. The list's distances and energies, per Fe, are from rougher runs with fewer k-points, on the structure relaxed from parallel spins. With the full k-points, and relaxed only where that promised a gain, this state lies 2.5 meV per Fe below parallel spins. Relaxing this order promised next to no gain, so its structure is the one to which the parallel start relaxed. The list leaves out further states, from −1.5 up."]}}